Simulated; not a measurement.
{"formula": "LaAuSi2", "space_group": "Cmcm", "property": "electric field gradients and quadrupole couplings", "method": {"name": "r²SCAN", "program": "dft", "known_error": "These runs use's own PAW data, which differ from the ground state's."}, "notes": ["The gradients are for atoms at rest. Vzz is the tensor's principal value of largest size. A coupling is the size of eQVzz/h, for the isotope's tabulated quadrupole moment Q (Stone, IAEA, INDC(NDS)-0833, 2021). A site's number counts its element's sites in the structure's order.", "Spin–orbit coupling is left out, which can move the gradients at and beside Au. In our tests it moved some heavy elements' by next to nothing, and Bi's in Bi₂Se₃ by over half."], "caution": "Some of these results are doubtful; see the notes after them.", "structure": {"cell": {"a": 4.4, "b": 17.185, "c": 4.32}, "sites": [["La", "4c", 0, 0.0998, 0.25], ["Au", "4c", 0, 0.7547, 0.25], ["Si", "4c", 0, 0.3295, 0.25], ["Si", "4c", 0, 0.4667, 0.25]], "relaxed_in": "r²SCAN", "starting_structure": "a guess, made by putting other elements into another crystal's structure, and relaxing or resizing it with learned potentials"}, "values": {"sites": {"La": {"Vzz_1e21_V_per_m2": -1.93, "asymmetry": 0.65, "isotope": "139La", "quadrupole_coupling_size_MHz": 9.6, "highest_NQR_line_MHz": 1.97}, "Au": {"Vzz_1e21_V_per_m2": -10.1, "asymmetry": 0.45, "Vzz_axis": "along b", "isotope": "197Au", "quadrupole_coupling_size_MHz": 134, "highest_NQR_line_MHz": 69.3}, "Si1": {"Vzz_1e21_V_per_m2": 1.75, "asymmetry": 0.17}, "Si2": {"Vzz_1e21_V_per_m2": 3.47, "asymmetry": 0.96}}}, "ground_state": {"method": "r²SCAN", "program": "dft", "energy_above_hull_meV_per_atom": 45, "magnetic_order": "none"}, "notes_on_the_results": {"notes": ["By Löwdin's projections in the DFT code, Au's d orbitals hold 9.58 electrons, and dxy + dx²−y² − (dxz + dyz)/2 − dz² is +0.03, with z along the axis of Vzz. These counts move charge from anions to cations, so they compare only between sites with like neighbours, and to about 0.03 electron. A positive imbalance makes Vzz more positive, but uneven p orbitals, which aren't counted, often outweigh it.", "The gradient at Au is less sure than the known error says. Those of linear gold(I) were 11 to 38% too small, and those of square-planar gold(III) up to 1.9 mm/s off, most of all where the measured one is near zero.", "At La, Si1 and Si2, a coarser mesh of k-points may change the gradient by up to a quarter, or by 0.04 × 10²¹ V/m² where it is small.", "Where the asymmetry is near 1, Vzz's sign and axis say little."]}, "run_times": {"this_property": ["r²SCAN single point with electric field gradients (8 atoms, 2,560 k-points): 80 s on 4 vCPUs (Intel Xeon).", "r²SCAN single point with electric field gradients on a coarser k-mesh as a check (8 atoms, 1,152 k-points): 47 s on 4 vCPUs (Intel Xeon).", "r²SCAN single point (8 atoms, 512 k-points): 24 s on 4 vCPUs (AMD EPYC).", "Together these used 10 vCPU-minutes."]}}